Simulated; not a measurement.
{"material": "amorphous Hf₀.₈Mg₀.₂O₁.₈ on monolayer MoS₂", "family": "amorphous insulators on monolayer channels", "design": {"channel": "MoS2", "host": "Hf", "guest": "Mg", "share": 0.2, "nitrogen": 0}, "what": "one periodic stack of amorphous Hf₀.₈Mg₀.₂O₁.₈ and monolayer MoS₂, with two interfaces", "formula": "Hf32Mg8Mo12H8O76S24", "method": "A stack is periodic, with one perfect trigonal prismatic sheet of 12 formula units between the two faces of a film of the insulator. The film was melted and quenched alone by the learned potential PET-MAD, with every mass set to 25 u, and four hydrogens on each face, which extra anions balance (two H₂O in an oxide). Restraints kept it within 21 Å, the anions apart, and each hydrogen on an anion near its face. That potential, with D3's dispersion, laid the sheet on the film and set the stack's height. Then r²SCAN+rVV10 relaxed its atoms for up to about eight steps at Γ, and r²SCAN at one other k-point lined up the sheet and the film's middle by the potentials at their atoms. The insulator's edges are medians over 6 cells of the glass alone, which PET-MAD quenched and r²SCAN relaxed. They are from PBE0 with 1/ε∞ of exact exchange, in one snapshot of PET-MAD's zero-point and 300 K vibrations. The sheet is cut from the 2H crystal, as r²SCAN+rVV10 relaxes that. Its edges are the free sheet's in HSE06, each moved as spin–orbit coupling moves r²SCAN's. The code is our DFT code, but for the crystal, the spin–orbit shifts and the glass's ε∞, which are VASP's.", "check_against_measurements": {"summary": "This method failed its check, against 20 barriers for holes by photoemission on MoS₂ and WS₂ of one or more layers. A change of insulator was 1.31 eV off (root mean square), where 0.5 was allowed and predicting no change gives 1.28. The values were 1.0 eV off, and the worst, one each of TiO₂ and ZnO, 2.5 eV. Three changes of channel on silica were 0.95 eV off, against 0.57. Six conduction edges by internal photoemission were from 0.4 eV too low to 1.4 eV too high. These figures are from before hydrogen was tethered to the anions in the melt. The channel's gap, which the barrier for electrons subtracts, is unchecked, as are the density, the permittivity and the bonds.", "properties": {}}, "caveats": ["The barriers rest on the dipoles of the film's faces, which the potential and the assumed amount of hydrogen set, and the standard errors leave that out. The potential feels no long-range field, and nothing keeps a film unpolarised. So a stack's barriers are for the film's middle, between faces whose own can differ by 2 eV. An insulator that is grown on a sheet may meet it quite differently, and its screening of the sheet's gap isn't included.", "A stack has a gap if r²SCAN gives it over 0.3 eV at its one k-point. The others are averaged in, and the mean is unsound if they are the majority.", "By our own rule, a cell is partly crystallised if its cations' strongest Bragg peak is over half a perfect crystal's. Glassy ones have 0.15 to 0.4 of it, and some lie between.", "The hybrid's gaps of these glasses can miss those of real films by about 2 eV either way. Silica's is 9.9 eV against a measured 8.9 (Afanas'ev and Stesmans, 2000).", "The quick quench leaves defects in some films, such as molecules of water, or silicon with under four anions."], "against_photoemission": "This very pair wasn't compared. In the check's HfO₂ on multilayer MoS₂, the barrier for holes is 0.19 eV above the median of 2 series of measurements (whose values span 0.2 eV). This design may miss by another amount.", "this_stack": {"electron_barrier_ev": 2.352, "hole_barrier_ev": 1.749, "r2scan_gap_at_one_k_point_ev": 2.114}, "mean_of_all_stacks": {"electron_barrier_ev": 2.757, "hole_barrier_ev": 1.343, "percent_with_a_gap": 100.0}, "partly_crystallised": false, "strongest_bragg_peak_of_the_cations": 0.304, "closest_pair_across_without_hydrogen": {"atoms": "S–O", "angstrom": 2.85}, "hydrogens_on_no_anion": 0, "oxygens_with_two_or_more_hydrogens": 0, "quench_ps": 13.8, "structure_from_learned_potential": {"lattice_angstrom": [[11.0, 0.0, 0.0], [-5.5, 9.526, 0.0], [0.0, 0.0, 24.013]], "sites_fractional": [["Mo", 0.1575, 0.6312, 0.0609], ["S", 0.8236, 0.2983, 0.9966], ["S", 0.8242, 0.2986, 0.1257], ["Mo", 0.3238, 0.9649, 0.0605], ["S", 0.9892, 0.6308, 0.997], ["S", 0.9911, 0.6322, 0.1259], ["Mo", 0.159, 0.1315, 0.0601], ["S", 0.8242, 0.7977, 0.9961], ["S", 0.8255, 0.7989, 0.1256], ["Mo", 0.324, 0.4642, 0.0607], ["S", 0.9913, 0.1317, 0.9956], ["S", 0.9936, 0.1317, 0.1247], ["Mo", 0.4885, 0.7959, 0.06], ["S", 0.1576, 0.4635, 0.9964], ["S", 0.1572, 0.464, 0.1257], ["Mo", 0.4906, 0.2982, 0.0612], ["S", 0.1576, 0.9643, 0.9957], ["S", 0.1578, 0.9656, 0.1252], ["Mo", 0.6568, 0.6313, 0.0612], ["S", 0.3257, 0.2987, 0.9959], ["S", 0.3237, 0.2981, 0.1254], ["Mo", 0.8252, 0.9641, 0.0606], ["S", 0.4904, 0.6304, 0.9957], ["S", 0.4886, 0.6308, 0.1253], ["Mo", 0.6569, 0.1311, 0.0613], ["S", 0.3236, 0.7984, 0.9957], ["S", 0.3241, 0.799, 0.1248], ["Mo", 0.8235, 0.4647, 0.0615], ["S", 0.4914, 0.1321, 0.9963], ["S", 0.4901, 0.1314, 0.1258], ["Mo", 0.9915, 0.7987, 0.0609], ["S", 0.6572, 0.4645, 0.9967], ["S", 0.6569, 0.4653, 0.1261], ["Mo", 0.9909, 0.2979, 0.0609], ["S", 0.6573, 0.9647, 0.9961], ["S", 0.6552, 0.9598, 0.1242], ["O", 0.4708, 0.0389, 0.7443], ["Mg", 0.4556, 0.8921, 0.5902], ["O", 0.5741, 0.9543, 0.8419], ["O", 0.7328, 0.224, 0.5032], ["O", 0.2339, 0.7869, 0.4316], ["Hf", 0.4618, 0.2043, 0.408], ["Mg", 0.1101, 0.5687, 0.4305], ["Hf", 0.1391, 0.6009, 0.2986], ["O", 0.6566, 0.7396, 0.2378], ["Mg", 0.7493, 0.8573, 0.5971], ["O", 0.0188, 0.8923, 0.3917], ["Hf", 0.5069, 0.7705, 0.8026], ["O", 0.1688, 0.227, 0.408], ["O", 0.0068, 0.6039, 0.5033], ["O", 0.0805, 0.6525, 0.7195], ["Hf", 0.4326, 0.4318, 0.7399], ["O", 0.8012, 0.0393, 0.559], ["O", 0.4236, 0.6193, 0.736], ["Hf", 0.2837, 0.8546, 0.7123], ["O", 0.8183, 0.1029, 0.2194], ["O", 0.9431, 0.6559, 0.8201], ["O", 0.1008, 0.205, 0.5177], ["O", 0.538, 0.7576, 0.5928], ["Hf", 0.2733, 0.2972, 0.3399], ["O", 0.0954, 0.7513, 0.5966], ["O", 0.2641, 0.3683, 0.7979], ["O", 0.0367, 0.4332, 0.78], ["O", 0.9791, 0.3758, 0.4596], ["O", 0.5357, 0.5324, 0.6656], ["O", 0.7984, 0.5339, 0.7158], ["O", 0.8948, 0.0416, 0.4439], ["O", 0.8418, 0.9978, 0.312], ["Hf", 0.0787, 0.5631, 0.5794], ["Hf", 0.9536, 0.7045, 0.6653], ["O", 0.265, 0.0382, 0.4467], ["O", 0.5872, 0.4797, 0.7923], ["O", 0.6771, 0.3176, 0.4054], ["Hf", 0.4025, 0.6198, 0.651], ["Hf", 0.6769, 0.9153, 0.2535], ["Hf", 0.9068, 0.1911, 0.5003], ["O", 0.3997, 0.9952, 0.5363], ["Hf", 0.0759, 0.2751, 0.7514], ["O", 0.4652, 0.3898, 0.3898], ["O", 0.3012, 0.1303, 0.339], ["O", 0.1166, 0.8898, 0.7012], ["O", 0.6066, 0.0951, 0.6101], ["O", 0.2016, 0.5125, 0.6249], ["Mg", 0.8818, 0.6912, 0.524], ["O", 0.5908, 0.6007, 0.5167], ["O", 0.2344, 0.3256, 0.6892], ["O", 0.9567, 0.4171, 0.282], ["O", 0.4815, 0.2644, 0.4854], ["O", 0.1435, 0.1243, 0.6145], ["O", 0.9795, 0.2939, 0.6832], ["O", 0.7103, 0.7834, 0.8024], ["Mg", 0.8775, 0.6872, 0.3768], ["O", 0.2767, 0.6404, 0.2406], ["Hf", 0.6586, 0.0933, 0.7837], ["Hf", 0.2063, 0.1002, 0.6853], ["O", 0.925, 0.5018, 0.6368], ["O", 0.5659, 0.8688, 0.3318], ["O", 0.436, 0.6376, 0.4413], ["O", 0.9419, 0.5342, 0.3854], ["Mg", 0.4275, 0.6391, 0.5249], ["Hf", 0.5991, 0.5046, 0.5873], ["O", 0.8669, 0.1333, 0.7805], ["O", 0.7802, 0.5988, 0.449], ["Hf", 0.2095, 0.8502, 0.5108], ["O", 0.14, 0.7771, 0.3108], ["Mg", 0.6284, 0.6078, 0.2942], ["Hf", 0.4237, 0.7977, 0.3988], ["Hf", 0.0898, 0.0594, 0.4591], ["O", 0.277, 0.7028, 0.537], ["Hf", 0.8204, 0.4286, 0.4674], ["Hf", 0.7471, 0.9251, 0.3864], ["O", 0.7647, 0.1858, 0.3325], ["O", 0.7978, 0.6956, 0.6], ["O", 0.1512, 0.612, 0.8877], ["O", 0.6304, 0.921, 0.7392], ["Hf", 0.1718, 0.3118, 0.5962], ["Hf", 0.9227, 0.2073, 0.2834], ["O", 0.5796, 0.2542, 0.3001], ["O", 0.0428, 0.8848, 0.5097], ["O", 0.3675, 0.7857, 0.6593], ["O", 0.2431, 0.605, 0.3648], ["Hf", 0.8167, 0.1562, 0.6288], ["O", 0.3981, 0.612, 0.8558], ["Mg", 0.5598, 0.0665, 0.3137], ["O", 0.9796, 0.3135, 0.5753], ["O", 0.7419, 0.3142, 0.7932], ["Hf", 0.7878, 0.3928, 0.3317], ["O", 0.4248, 0.4719, 0.2918], ["Hf", 0.8262, 0.9446, 0.7421], ["O", 0.8505, 0.7813, 0.7159], ["Hf", 0.5256, 0.1749, 0.6772], ["O", 0.7242, 0.4432, 0.5407], ["O", 0.4314, 0.0015, 0.3768], ["O", 0.3055, 0.7734, 0.7867], ["O", 0.5112, 0.9583, 0.2428], ["O", 0.8208, 0.9921, 0.661], ["O", 0.6021, 0.9145, 0.4382], ["O", 0.3737, 0.4597, 0.5778], ["Hf", 0.8966, 0.4194, 0.7177], ["Hf", 0.5792, 0.5676, 0.4349], ["Hf", 0.5636, 0.2027, 0.5438], ["O", 0.4063, 0.2412, 0.7185], ["O", 0.7292, 0.225, 0.6951], ["O", 0.3406, 0.0231, 0.653], ["Hf", 0.7772, 0.6427, 0.7818], ["O", 0.5285, 0.2982, 0.6107], ["Hf", 0.2072, 0.9254, 0.369], ["O", 0.7644, 0.5553, 0.3142], ["O", 0.1266, 0.2802, 0.2894], ["O", 0.0526, 0.0806, 0.7411], ["Hf", 0.1071, 0.6286, 0.8101], ["O", 0.6937, 0.7224, 0.3776], ["H", 0.3476, 0.7337, 0.2296], ["H", 0.5242, 0.2797, 0.2774], ["H", 0.5086, 0.0048, 0.2091], ["H", 0.3833, 0.5019, 0.2633], ["H", 0.101, 0.6082, 0.921], ["H", 0.2982, 0.4452, 0.826], ["H", 0.3368, 0.6137, 0.8843], ["H", 0.6816, 0.3531, 0.8007]]}, "structure_after_r2scan": {"lattice_angstrom": [[11.0, 0.0, 0.0], [-5.5, 9.526, 0.0], [0.0, 0.0, 24.013]], "sites_fractional": [["Mo", 0.1574, 0.5963, 0.0589], ["S", 0.8237, 0.263, 0.9935], ["S", 0.8238, 0.2646, 0.1234], ["Mo", 0.3239, 0.9298, 0.0581], ["S", 0.9895, 0.5962, 0.9944], ["S", 0.9904, 0.5966, 0.1239], ["Mo", 0.1577, 0.0965, 0.0581], ["S", 0.8237, 0.7633, 0.9937], ["S", 0.825, 0.7632, 0.124], ["Mo", 0.3238, 0.4296, 0.0588], ["S", 0.9901, 0.0963, 0.9936], ["S", 0.9926, 0.0968, 0.1234], ["Mo", 0.4902, 0.762, 0.0586], ["S", 0.1572, 0.4291, 0.994], ["S", 0.1568, 0.4294, 0.1242], ["Mo", 0.4908, 0.2641, 0.0585], ["S", 0.1572, 0.9295, 0.993], ["S", 0.1578, 0.9303, 0.1235], ["Mo", 0.6573, 0.5969, 0.0591], ["S", 0.3244, 0.2639, 0.9933], ["S", 0.3237, 0.2628, 0.1236], ["Mo", 0.8245, 0.9296, 0.0591], ["S", 0.4908, 0.596, 0.9937], ["S", 0.4897, 0.5956, 0.1241], ["Mo", 0.6578, 0.0966, 0.0588], ["S", 0.3244, 0.7629, 0.9936], ["S", 0.324, 0.7639, 0.1232], ["Mo", 0.8231, 0.4296, 0.0586], ["S", 0.4915, 0.0972, 0.9934], ["S", 0.4902, 0.097, 0.1229], ["Mo", 0.9908, 0.7638, 0.0586], ["S", 0.6571, 0.4307, 0.9935], ["S", 0.657, 0.43, 0.1241], ["Mo", 0.9902, 0.2629, 0.0589], ["S", 0.6576, 0.9293, 0.9939], ["S", 0.6562, 0.9278, 0.1235], ["O", 0.4732, 0.0531, 0.7451], ["Mg", 0.4535, 0.8996, 0.5908], ["O", 0.5766, 0.9681, 0.8432], ["O", 0.7335, 0.2356, 0.5073], ["O", 0.2327, 0.7985, 0.4324], ["Hf", 0.4655, 0.2145, 0.4062], ["Mg", 0.1076, 0.579, 0.4317], ["Hf", 0.1296, 0.6051, 0.3031], ["O", 0.6596, 0.7487, 0.2371], ["Mg", 0.7505, 0.87, 0.5979], ["O", 0.0172, 0.9011, 0.3922], ["Hf", 0.5106, 0.784, 0.804], ["O", 0.169, 0.241, 0.4104], ["O", 0.009, 0.6144, 0.5029], ["O", 0.0857, 0.6692, 0.7207], ["Hf", 0.4363, 0.4458, 0.7412], ["O", 0.803, 0.0518, 0.5596], ["O", 0.428, 0.6332, 0.7368], ["Hf", 0.2862, 0.868, 0.7132], ["O", 0.8235, 0.1049, 0.217], ["O", 0.9482, 0.6702, 0.8215], ["O", 0.1, 0.2149, 0.5191], ["O", 0.539, 0.7678, 0.5938], ["Hf", 0.2708, 0.3084, 0.3421], ["O", 0.0961, 0.7635, 0.5961], ["O", 0.2653, 0.3791, 0.7985], ["O", 0.0378, 0.4464, 0.7785], ["O", 0.9737, 0.3841, 0.4581], ["O", 0.5369, 0.5428, 0.6666], ["O", 0.8034, 0.5499, 0.7171], ["O", 0.8932, 0.0525, 0.444], ["O", 0.8403, 0.0081, 0.3131], ["Hf", 0.08, 0.5744, 0.5799], ["Hf", 0.9561, 0.7194, 0.6656], ["O", 0.2659, 0.0526, 0.447], ["O", 0.592, 0.4948, 0.7929], ["O", 0.6829, 0.3241, 0.406], ["Hf", 0.4034, 0.6309, 0.652], ["Hf", 0.6784, 0.9229, 0.2535], ["Hf", 0.9082, 0.203, 0.5006], ["O", 0.3977, 0.0046, 0.5369], ["Hf", 0.0778, 0.2886, 0.7512], ["O", 0.4658, 0.3988, 0.3903], ["O", 0.2959, 0.1401, 0.3397], ["O", 0.1183, 0.9033, 0.7005], ["O", 0.6043, 0.1023, 0.6116], ["O", 0.2022, 0.5251, 0.6263], ["Mg", 0.8785, 0.6979, 0.5246], ["O", 0.594, 0.612, 0.5172], ["O", 0.2376, 0.3412, 0.6898], ["O", 0.9511, 0.4227, 0.2805], ["O", 0.4943, 0.2793, 0.4842], ["O", 0.1417, 0.1362, 0.6164], ["O", 0.9809, 0.3036, 0.6823], ["O", 0.7151, 0.799, 0.8038], ["Mg", 0.8753, 0.6952, 0.3761], ["O", 0.2662, 0.6349, 0.2449], ["Hf", 0.6604, 0.106, 0.7849], ["Hf", 0.2085, 0.1139, 0.6864], ["O", 0.9299, 0.5175, 0.6383], ["O", 0.5639, 0.8762, 0.3321], ["O", 0.4375, 0.647, 0.4417], ["O", 0.9494, 0.5484, 0.3804], ["Mg", 0.4293, 0.6501, 0.5253], ["Hf", 0.6016, 0.5171, 0.5884], ["O", 0.8689, 0.1478, 0.7806], ["O", 0.779, 0.6037, 0.448], ["Hf", 0.2063, 0.8597, 0.5115], ["O", 0.1461, 0.7893, 0.3112], ["Mg", 0.624, 0.6148, 0.2939], ["Hf", 0.421, 0.8063, 0.3986], ["Hf", 0.0889, 0.0701, 0.4597], ["O", 0.2786, 0.7139, 0.5381], ["Hf", 0.8163, 0.4363, 0.4698], ["Hf", 0.7448, 0.9332, 0.3871], ["O", 0.758, 0.1918, 0.3284], ["O", 0.7998, 0.7093, 0.6019], ["O", 0.1536, 0.6037, 0.8848], ["O", 0.6312, 0.9342, 0.7405], ["Hf", 0.1714, 0.3244, 0.5975], ["Hf", 0.9207, 0.2149, 0.2815], ["O", 0.5666, 0.2585, 0.3079], ["O", 0.0395, 0.8928, 0.5094], ["O", 0.3683, 0.7967, 0.6607], ["O", 0.2422, 0.613, 0.367], ["Hf", 0.8163, 0.1673, 0.629], ["O", 0.4054, 0.6247, 0.8572], ["Mg", 0.5546, 0.0705, 0.3127], ["O", 0.9815, 0.3293, 0.5749], ["O", 0.7412, 0.3271, 0.793], ["Hf", 0.7862, 0.4003, 0.3316], ["O", 0.4194, 0.4876, 0.2949], ["Hf", 0.8286, 0.9584, 0.743], ["O", 0.8542, 0.7956, 0.7175], ["Hf", 0.5263, 0.1869, 0.6783], ["O", 0.733, 0.4638, 0.5433], ["O", 0.4294, 0.0092, 0.3767], ["O", 0.3101, 0.7864, 0.7878], ["O", 0.5143, 0.9676, 0.2411], ["O", 0.8188, 0.0037, 0.6621], ["O", 0.5991, 0.9211, 0.4391], ["O", 0.3736, 0.4703, 0.5789], ["Hf", 0.8968, 0.4315, 0.7176], ["Hf", 0.5782, 0.5761, 0.4354], ["Hf", 0.5592, 0.2073, 0.5451], ["O", 0.4088, 0.2555, 0.7189], ["O", 0.7312, 0.2385, 0.6947], ["O", 0.342, 0.0356, 0.6537], ["Hf", 0.7823, 0.6578, 0.7832], ["O", 0.5306, 0.3096, 0.6107], ["Hf", 0.2056, 0.9358, 0.3696], ["O", 0.7577, 0.5594, 0.3139], ["O", 0.1229, 0.2891, 0.2919], ["O", 0.0542, 0.0936, 0.7415], ["Hf", 0.1105, 0.6416, 0.8094], ["O", 0.6937, 0.7315, 0.3786], ["H", 0.3344, 0.7249, 0.2299], ["H", 0.5091, 0.2814, 0.2851], ["H", 0.5085, 0.0114, 0.207], ["H", 0.3742, 0.5203, 0.2689], ["H", 0.0943, 0.5731, 0.9172], ["H", 0.2994, 0.454, 0.8272], ["H", 0.333, 0.62, 0.882], ["H", 0.682, 0.3663, 0.8026]]}, "definitions": "The barrier for holes is the channel's valence edge less the insulator's, and that for electrons is the insulator's conduction edge less the channel's. By our own rule, the glass's valence edge passes over one filled level for every 20 anions, which in oxides usually puts it 0.2 to 0.7 eV under the highest, and with nitrogen can put it further. Its conduction edge passes over up to as many empty levels that are spread over fewer than ten atoms.", "run_times": ["r²SCAN and HSE06 on the channel in our DFT code, 2 runs (3 to 12 atoms): 8 to 30 s each on 16 vCPUs (AMD EPYC, Intel Xeon).", "melt, quench and vibrations of the glass with PET-MAD, 6 runs (98 atoms): 1,162 to 2,651 s each on 4 vCPUs (AMD EPYC, Intel Xeon).", "r²SCAN relaxation of the glass in our DFT code, 6 runs (98 atoms): 187 to 298 s each on 16 vCPUs (AMD EPYC).", "levels of the glass in our DFT code, once with HSE06 and twice with dielectric-dependent PBE0, 6 runs (98 atoms): 358 to 426 s each on 16 vCPUs (AMD EPYC).", "melt and quench of the film with PET-MAD, 16 runs (124 atoms): 1,850 to 2,844 s each on 4 vCPUs (AMD EPYC).", "relaxation of the sheet on the film with PET-MAD and D3, 16 runs (160 atoms): 450 to 684 s each on 4 vCPUs (AMD EPYC).", "r²SCAN+rVV10 relaxation of the stack in our DFT code, 16 runs (160 atoms): 81 to 270 s each on 16 vCPUs (AMD EPYC, Intel Xeon)."]}